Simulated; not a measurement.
{"formula": "Sr3FeN3", "space_group": "Cmcm", "property": "altermagnetism and spin splitting", "method": {"name": "r²SCAN", "program": "dft", "known_error": "Its classing of a given order agreed with a second analysis for all 137 antiferromagnets in our tests, so it is as sure as the calculated order and structure."}, "notes": ["These values belong to the calculated collinear order, which may well not be the real one, and another order would have others.", "In the calculated order, spins are opposed in half of the Fe–Fe pairs at 4.98 Å and in half at 5.31 Å. The real crystal's pattern can be another.", "The remaining notes are on the crystal's structure and ground state.", "r²SCAN can choose the wrong magnetic order, or give one to a crystal that really has none."], "caution": "The crystal's structure or ground state is in some doubt; see the notes after the results.", "structure": {"cell": {"a": 8.924, "b": 10.508, "c": 5.365}, "sites": [["Sr", "4c", 0, 0.1089, 0.25], ["Sr", "8g", 0.2132, 0.3797, 0.25], ["Fe", "4c", 0, 0.6999, 0.25], ["N", "4c", 0, 0.8727, 0.25], ["N", "8g", 0.1887, 0.6365, 0.25]], "relaxed_in": "r²SCAN", "starting_structure": "a guess, made by putting other elements into a known structure and scaling its cell"}, "values": {"is_altermagnet": false, "largest_spin_moment_within_a_sphere_μB": 2.18}, "ground_state": {"method": "r²SCAN", "program": "dft", "energy_above_hull_meV_per_atom": 55, "magnetic_order": "antiferromagnetic"}, "notes_on_the_results": {"notes": ["It isn't an altermagnet, since a translation takes one spin's atoms to the other's, which makes the two spins' bands the same at every k-point. None of the orders that were searched is one.", "The remaining notes are on the crystal's structure and ground state.", "The crystal lies 55 meV per atom above another structure of this formula, one from the Materials Project in space group P6_3/m.", "Without a U, the gap in r²SCAN of a compound with moments on an open d shell can be several times too narrow."]}}